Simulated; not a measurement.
{"formula": "AgSeS2O8", "space_group": "C2/m", "property": "infrared spectrum", "method": {"name": "r²SCAN+rVV10, from the harmonic vibrations at Γ and the Born charges, with those charges from Berry phases, and with the electronic permittivity in HSE06", "program": "dft", "known_error": "In our tests of r²SCAN on 200 measured infrared and Raman lines of 41 crystals, half of the frequencies were within 1.6% and nine in ten within 7%, soft ones worst, but no intensity was compared with a measurement; none of those tests was on a magnet."}, "notes": ["In our tests HSE06's electronic permittivity was 5% below the measured one in MnO, and 7 to 25% below PBEsol+U's in four oxides.", "By symmetry, the optical modes are 9Ag + 6Bg, seen in Raman spectra alone; and 7Au + 11Bu, seen in infrared spectra alone.", "Only a few kinds of bond are examined in naming a mode's motion, so it may also stretch others.", "The magnetic order has less symmetry than the atoms, and the modes are averaged over its domains, so any splitting that it causes is left out.", "The lines are at their harmonic, transverse frequencies, and a negative one is imaginary. Stability away from Γ wasn't calculated. Intensities are areas, averaged over directions and for a mole of the formula as it's written. A relative one has the largest as 100, and is null where symmetry forbids the line. Brackets give the direction of the field that is absorbed. Only the main shares of the kinetic energy are given.", "The remaining notes are on the crystal's structure and ground state.", "Where the moments lie on non-metals, the gap in r²SCAN+rVV10 can be far narrower than a hybrid functional's.", "r²SCAN+rVV10 can choose the wrong magnetic order, or give one to a crystal that really has none."], "caution": "Some of these results are doubtful; see the notes after them.", "values": {"infrared_active_lines": 18, "strongest_line_cm-1": null, "as_calculated_for_the_unstable_structure": {"strongest_line_cm-1": 752, "its_intensity_km_per_mol": 3717, "total_intensity_km_per_mol": 12398, "highest_polar_longitudinal_frequency_cm-1": 1333, "lines": [{"frequency_cm-1": -180, "symmetry": "Au (∥ b)", "relative_intensity": 69, "raman_active": false, "kinetic_energy": "O 73%, Se 27%", "motion": "stretches Se–O"}, {"frequency_cm-1": 51, "symmetry": "Ag", "relative_intensity": null, "raman_active": true, "kinetic_energy": "O 75%, S 25%", "motion": "shifts SO₄ groups"}, {"frequency_cm-1": 53, "symmetry": "Au (∥ b)", "relative_intensity": 0, "raman_active": false, "kinetic_energy": "Ag 69%, Se 15%"}, {"frequency_cm-1": 58, "symmetry": "Bu (⊥ b)", "relative_intensity": 0, "raman_active": false, "kinetic_energy": "Ag 56%, Se 29%"}, {"frequency_cm-1": 101, "symmetry": "Bu (⊥ b)", "relative_intensity": 5, "raman_active": false, "kinetic_energy": "Se 37%, O 28%, Ag 24%"}, {"frequency_cm-1": 102, "symmetry": "Au (∥ b)", "relative_intensity": 0, "raman_active": false, "kinetic_energy": "O 85%", "motion": "turns SO₄ groups"}, {"frequency_cm-1": 111, "symmetry": "Bg", "relative_intensity": null, "raman_active": true, "kinetic_energy": "O 96%", "motion": "turns SO₄ groups"}, {"frequency_cm-1": 116, "symmetry": "Bu (⊥ b)", "relative_intensity": 3, "raman_active": false, "kinetic_energy": "O 44%, Ag 34%"}, {"frequency_cm-1": 128, "symmetry": "Ag", "relative_intensity": null, "raman_active": true, "kinetic_energy": "O 76%, S 24%", "motion": "shifts SO₄ groups"}, {"frequency_cm-1": 160, "symmetry": "Bu (⊥ b)", "relative_intensity": 0, "raman_active": false, "kinetic_energy": "O 51%, Ag 28%, Se 21%"}, {"frequency_cm-1": 162, "symmetry": "Bg", "relative_intensity": null, "raman_active": true, "kinetic_energy": "O 85%, S 15%", "motion": "shifts SO₄ groups"}, {"frequency_cm-1": 164, "symmetry": "Au (∥ b)", "relative_intensity": 14, "raman_active": false, "kinetic_energy": "O 79%, Se 18%", "motion": "turns SO₄ groups"}, {"frequency_cm-1": 240, "symmetry": "Bg", "relative_intensity": null, "raman_active": true, "kinetic_energy": "O 93%", "motion": "turns SO₄ groups"}, {"frequency_cm-1": 245, "symmetry": "Ag", "relative_intensity": null, "raman_active": true, "kinetic_energy": "O 79%, S 21%", "motion": "shifts SO₄ groups"}, {"frequency_cm-1": 253, "symmetry": "Bu (⊥ b)", "relative_intensity": 13, "raman_active": false, "kinetic_energy": "Se 58%, O 31%"}, {"frequency_cm-1": 394, "symmetry": "Ag", "relative_intensity": null, "raman_active": true, "kinetic_energy": "O 98%", "motion": "bends SO₄ groups"}, {"frequency_cm-1": 403, "symmetry": "Bu (⊥ b)", "relative_intensity": 2, "raman_active": false, "kinetic_energy": "O 98%", "motion": "bends SO₄ groups"}, {"frequency_cm-1": 423, "symmetry": "Au (∥ b)", "relative_intensity": 9, "raman_active": false, "kinetic_energy": "O 96%", "motion": "bends SO₄ groups"}, {"frequency_cm-1": 460, "symmetry": "Bg", "relative_intensity": null, "raman_active": true, "kinetic_energy": "O 100%", "motion": "bends SO₄ groups"}, {"frequency_cm-1": 548, "symmetry": "Bu (⊥ b)", "relative_intensity": 3, "raman_active": false, "kinetic_energy": "O 75%, S 25%", "motion": "bends SO₄ groups"}, {"frequency_cm-1": 557, "symmetry": "Bg", "relative_intensity": null, "raman_active": true, "kinetic_energy": "O 69%, S 31%", "motion": "bends SO₄ groups"}, {"frequency_cm-1": 566, "symmetry": "Ag", "relative_intensity": null, "raman_active": true, "kinetic_energy": "O 76%, S 24%", "motion": "bends SO₄ groups"}, {"frequency_cm-1": 569, "symmetry": "Au (∥ b)", "relative_intensity": 1, "raman_active": false, "kinetic_energy": "O 71%, S 27%", "motion": "bends SO₄ groups"}, {"frequency_cm-1": 612, "symmetry": "Bu (⊥ b)", "relative_intensity": 10, "raman_active": false, "kinetic_energy": "O 82%, S 16%", "motion": "bends SO₄ groups"}, {"frequency_cm-1": 621, "symmetry": "Ag", "relative_intensity": null, "raman_active": true, "kinetic_energy": "O 83%, S 17%", "motion": "bends SO₄ groups"}, {"frequency_cm-1": 752, "symmetry": "Au (∥ b)", "relative_intensity": 100, "raman_active": false, "kinetic_energy": "O 51%, S 45%", "motion": "stretches S–O antisymmetrically"}, {"frequency_cm-1": 811, "symmetry": "Bg", "relative_intensity": null, "raman_active": true, "kinetic_energy": "O 59%, S 41%", "motion": "stretches S–O antisymmetrically"}, {"frequency_cm-1": 822, "symmetry": "Bu (⊥ b)", "relative_intensity": 30, "raman_active": false, "kinetic_energy": "O 80%, S 20%", "motion": "stretches S–O"}, {"frequency_cm-1": 890, "symmetry": "Ag", "relative_intensity": null, "raman_active": true, "kinetic_energy": "O 87%", "motion": "stretches S–O"}, {"frequency_cm-1": 1126, "symmetry": "Bu (⊥ b)", "relative_intensity": 34, "raman_active": false, "kinetic_energy": "O 75%, S 24%", "motion": "stretches S–O"}, {"frequency_cm-1": 1145, "symmetry": "Ag", "relative_intensity": null, "raman_active": true, "kinetic_energy": "O 72%, S 28%", "motion": "stretches S–O antisymmetrically"}, {"frequency_cm-1": 1281, "symmetry": "Bu (⊥ b)", "relative_intensity": 38, "raman_active": false, "kinetic_energy": "O 55%, S 45%", "motion": "stretches S–O antisymmetrically"}, {"frequency_cm-1": 1326, "symmetry": "Ag", "relative_intensity": null, "raman_active": true, "kinetic_energy": "O 54%, S 46%", "motion": "stretches S–O antisymmetrically"}]}}, "structure": {"cell": {"a": 8.766, "b": 5.104, "c": 7.324, "beta": 100.25}, "sites": [["Ag", "2a", 0, 0, 0], ["Se", "2c", 0, 0, 0.5], ["S", "4i", 0.3748, 0, 0.263], ["O", "4i", 0.2907, 0, 0.0751], ["O", "4i", 0.2886, 0, 0.4125], ["O", "8j", 0.0148, 0.2608, 0.7162]], "relaxed_in": "r²SCAN+rVV10", "starting_structure": "a calculated one from the Alexandria database"}, "ground_state": {"method": "r²SCAN+rVV10", "program": "dft", "energy_above_hull_meV_per_atom": 111, "magnetic_order": "antiferromagnetic"}, "notes_on_the_results": {"notes": ["No line or strength counts as a value, since the structure is unstable.", "The Born charges, as means over directions and each element's atoms, are 1.42 for Ag, 4.29 for Se, 4.39 for S and −1.81 for O. A line's dipole needn't follow from the mean Born charges, since their principal values run from 1.06 to 1.76 for Ag, from 2.11 to 6.03 for Se, from 2.98 to 6.20 for S and from −4.62 to −0.74 for O.", "An imaginary frequency means that in r²SCAN+rVV10 the crystal would distort along that vibration. Moving the atoms along the vibration at 180i cm⁻¹ would lower the space group to C2.", "The remaining notes are on the crystal's structure and ground state.", "The crystal's relaxation moved far from the starting structure.", "The crystal's strongest bonds, judged by their lengths, formed layers before its relaxation, and now form a three-dimensional network."]}, "run_times": {"this_property": ["r²SCAN+rVV10 finite-difference Γ-point phonons with their ground state (24 atoms, 120 k-points, spin-polarised): 23 min on 16 vCPUs (Intel Xeon).", "r²SCAN+rVV10 single point with Berry-phase polarisation, 37 runs (24 atoms, 200 k-points, spin-polarised): 34 s to 2.2 min each on 16 vCPUs, summing to 57 min.", "HSE06 single point (24 atoms, 32 k-points, spin-polarised): 74 s on 16 vCPUs (Intel Xeon).", "HSE06 DFPT permittivity and Born charges with their ground state (24 atoms, 32 k-points, further k-points of its own for the field's response, spin-polarised): 18 min on 32 vCPUs (Intel Xeon).", "Together these used 31 vCPU-hours."]}}